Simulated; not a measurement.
{"formula": "RbK3Cl4", "space_group": "Pm-3m", "property": "spin–orbit splittings at the band edges", "method": {"name": "r²SCAN with spin–orbit coupling", "program": "dft", "known_error": "In our tests on 11 semiconductors with no atom heavier than tellurium, r²SCAN's split-off energies were typically 5% under the measured ones (in Carrier and Wei, arXiv:cond-mat/0403409), while its gaps are usually too narrow, and its spin splittings have had only one test against measurement (Sakano et al., arXiv:1205.3005)."}, "notes": ["The bands, and so the gap, were made self-consistent with spin–orbit coupling, with no atom moved.", "The crystal has an inversion, which with time reversal keeps every level twofold, so no band's spins are split.", "The remaining notes are on the crystal's structure and ground state.", "The gap of a halide in r²SCAN+rVV10 is typically 25 to 35% too narrow, by our tests."], "structure": {"cell": {"a": 6.326}, "sites": [["Rb", "1a", 0, 0, 0], ["K", "3c", 0, 0.5, 0.5], ["Cl", "1b", 0.5, 0.5, 0.5], ["Cl", "3d", 0.5, 0, 0]], "relaxed_in": "r²SCAN+rVV10", "starting_structure": "a calculated one from the Alexandria database"}, "values": {"r²SCAN_gap_without_the_coupling_eV": 5.79, "r²SCAN_gap_with_the_coupling_eV": 5.74, "valence_top_at": "Γ", "conduction_bottom_at": "Γ", "valence_spin_splitting_meV": 0, "valence_spin_splitting_coefficient_α_eV_Å": 0, "conduction_spin_splitting_meV": 0, "conduction_spin_splitting_coefficient_α_eV_Å": 0}, "ground_state": {"method": "r²SCAN+rVV10", "program": "dft", "energy_above_hull_meV_per_atom": 10, "magnetic_order": "none"}, "notes_on_the_results": {"notes": ["Without the coupling, the valence edge at Γ is a threefold level. With it, the second pair of levels there lies under 1 meV lower than the first, and the third 121 meV lower. The closest fit to one threefold level has a split-off energy of 121 meV. That doesn't count as a value, since without the coupling another level lies only 167 meV beyond it, and may be among those pairs.", "Without the coupling, the conduction edge isn't a threefold level that lies clear of the other bands, so it gets no split-off energy."]}, "run_times": {"this_property": ["r²SCAN single point, 2 runs (8 atoms): 6 s (54 k-points) and 9 s (256 k-points) on 4 vCPUs (Intel Xeon).", "r²SCAN single point with band energies, 2 runs (8 atoms, 54 k-points): 7 s (bands at 2 k-points) and 14 s (bands at 19 k-points) on 4 vCPUs (Intel Xeon).", "r²SCAN+SOC single point with band energies (8 atoms, 54 k-points, with a search for the band edges over many further k-points): 9 s on 16 vCPUs (Intel Xeon).", "Together these used 4.8 vCPU-minutes."]}}